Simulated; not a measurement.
{"formula": "C4H14Br2N2", "space_group": "P2_1/c", "property": "refractive index and optical absorption", "method": {"name": "r²SCAN+rVV10 by independent particles, moved to HSE06's gap, without excitons, local fields, phonons or spin–orbit coupling", "program": "dft", "known_error": "In our tests on three crystals of molecules or rare-gas atoms the refractive index was 6 to 9% too high, partly because their relaxed cells are denser than the measured ones."}, "notes": ["The onsets rest on HSE06's gap, which is too narrow in such crystals, and leave out excitons, which lower a real edge and so take back much of that error, or reverse it. In our two tests, that gap lay 0.3 and 0.4 eV above the measured edge of absorption.", "The remaining notes are on the crystal's structure and ground state.", "In a crystal of molecules, the gap in r²SCAN+rVV10 was typically 35 to 45% narrower than by G₀W₀ in our tests."], "caution": "Some of these results are doubtful; see the notes after them.", "values": {"refractive_index_at_long_wavelengths": 1.65, "electronic_permittivity": 2.73, "refractive_index_at_589_nm": 1.67, "refractive_index_at_589_nm_by_polarisation": {"at 15° from a": 1.66, "along b": 1.67, "at 12° from c": 1.69}, "birefringence_at_long_wavelengths": 0.021, "birefringence_at_589_nm": 0.022, "abbe_number": 45, "onset_of_direct_absorption_at_1_per_μm_eV": 6.3, "onset_above_band_gap_eV": 0.17, "onset_of_direct_absorption_at_10_per_μm_eV": 6.51, "direct_absorption_at_589_nm_per_μm": 0, "efficiency_of_an_ideal_solar_cell_0.5_μm_thick_by_direct_absorption_percent": 0.0}, "structure": {"cell": {"a": 4.578, "b": 8.494, "c": 11.191, "beta": 93.37}, "sites": [["C", "4e", 0.0775, 0.2021, 0.0713], ["C", "4e", 0.0983, 0.5599, 0.4717], ["H", "4e", -0.0072, 0.5798, 0.8499], ["H", "4e", 0.1848, 0.2582, -0.0023], ["H", "4e", 0.2042, 0.5065, 0.3963], ["H", "4e", 0.2206, 0.7227, 0.8061], ["H", "4e", 0.2419, 0.1701, 0.1419], ["H", "4e", 0.2711, 0.5977, 0.5374], ["H", "4e", 0.268, 0.6384, 0.9424], ["N", "4e", 0.1152, 0.6772, 0.8778], ["Br", "4e", 0.3866, 0.603, 0.1598]], "relaxed_in": "r²SCAN+rVV10", "starting_structure": "a measured one from the Crystallography Open Database"}, "ground_state": {"method": "r²SCAN+rVV10", "program": "dft", "energy_above_hull_meV_per_atom": 60, "magnetic_order": "none"}, "notes_on_the_results": {"notes": ["Every transition is moved up by 0.81 eV, which makes the least direct gap 6.23 eV, as in HSE06. The band gap in HSE06 is 6.13 eV, and without phonons nothing is absorbed between the two.", "The transition across r²SCAN+rVV10's least direct gap, at Γ, is weak: its Kane energy 2|p|²/m is 0.30 eV, as a mean over polarisations. The first transition at that point whose mean Kane energy is 1 eV or more lies 0.09 eV higher.", "Some polarisation reaches 1 per μm at 6.26 eV, and at 6.40 eV all of them do, a spread of 0.14 eV. The first polarisation lies along b and the last at 17° from c, 90° apart.", "Up to 13 eV, the mean ε₂, smoothed by 0.1 eV, has peaks of 3.6 at 9.2 eV and 3.0 at 11.5 eV.", "Spin–orbit coupling, which is left out, narrows the band gap by 0.06 eV, and may move the onsets by as much."]}, "run_times": {"this_property": ["HSE06 single point with band energies (44 atoms, 16 k-points, bands at 5 k-points): 19 s on 16 vCPUs (AMD EPYC).", "r²SCAN+rVV10 single point with independent-particle optics (44 atoms, 40 k-points, 20-point k-mesh for the optics, 160 bands, k·p interpolation between the k-points): 25 s on 16 vCPUs (AMD EPYC).", "r²SCAN+rVV10 single point with independent-particle optics (44 atoms, 40 k-points, 1 k-point for the optics, 72 empty bands): 15 s on 16 vCPUs (AMD EPYC).", "Together these used 16 vCPU-minutes."]}}